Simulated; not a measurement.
{"formula": "BaCaHgP2", "space_group": "Cmc2_1", "property": "electric field gradients and quadrupole couplings", "method": {"name": "r²SCAN+rVV10", "program": "dft", "known_error": "These runs use's own PAW data, which differ from the ground state's."}, "notes": ["The gradients are for atoms at rest. Vzz is the tensor's principal value of largest size. A coupling is the size of eQVzz/h, for the isotope's tabulated quadrupole moment Q (Stone, IAEA, INDC(NDS)-0833, 2021). A site's number counts its element's sites in the structure's order.", "Spin–orbit coupling is left out, which can move the gradients at and beside Hg. In our tests it moved some heavy elements' by next to nothing, and Bi's in Bi₂Se₃ by over half.", "We haven't compared a gradient at Hg with measurement, so the known error doesn't cover it.", "The remaining notes are on the crystal's structure and ground state.", "Without spin–orbit coupling, a narrow gap in r²SCAN+rVV10 of a compound of Sb, Te, Hg or Tl can be too wide as well as too narrow."], "caution": "Some of these results are doubtful; see the notes after them.", "structure": {"cell": {"a": 4.313, "b": 17.364, "c": 6.956}, "sites": [["Ba", "4a", 0, 0.1981, 0], ["Ca", "4a", 0, 0.0262, 0.3139], ["Hg", "4a", 0, 0.4031, 0.1472], ["P", "4a", 0, 0.1668, 0.5315], ["P", "4a", 0, 0.4446, 0.5251]], "relaxed_in": "r²SCAN+rVV10", "starting_structure": "a calculated one from the Open Quantum Materials Database"}, "values": {"sites": {"Ba": {"Vzz_1e21_V_per_m2": 4.96, "asymmetry": 0.88, "isotope": "137Ba", "quadrupole_coupling_size_MHz": 28.3, "highest_NQR_line_MHz": 15.9}, "Ca": {"Vzz_1e21_V_per_m2": 1.13, "asymmetry": 0.47, "isotope": "43Ca", "quadrupole_coupling_size_MHz": 1.12, "highest_NQR_line_MHz": 0.234}, "Hg": {"Vzz_1e21_V_per_m2": 16.9, "asymmetry": 0.67, "Vzz_axis": "at 85° to its shortest bond (to P)", "isotope": "201Hg", "quadrupole_coupling_size_MHz": 158, "highest_NQR_line_MHz": 84.6}, "P1": {"Vzz_1e21_V_per_m2": -7.36, "asymmetry": 0.47}, "P2": {"Vzz_1e21_V_per_m2": 6.91, "asymmetry": 0.7}}}, "ground_state": {"method": "r²SCAN+rVV10", "program": "dft", "energy_above_hull_meV_per_atom": 0, "magnetic_order": "none"}, "notes_on_the_results": {"notes": ["Where the asymmetry is near 1, Vzz's sign and axis say little."]}, "run_times": {"this_property": ["r²SCAN+rVV10 single point with electric field gradients (10 atoms, 162 k-points): 21 s on 4 vCPUs (Intel Xeon)."]}}